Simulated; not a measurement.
{"formula": "Pd4Cu3Sb2", "space_group": "C2/m", "property": "Bader charges", "method": {"name": "r²SCAN, with Bader's analysis of the density", "program": "our DFT code", "known_error": "In our tests on over 100 crystals, our DFT code's and VASP's mean charges of an element differed by 0.01 e in the median, and by about 0.3 e at most, in perchlorates, where our DFT code's match a calculation with all the electrons."}, "notes": ["Sites are numbered by element in the order of the structure's list, and are given only where an element's atoms differ by 0.05 e or more.", "A Bader charge is not an oxidation state: in a salt it's usually smaller, and in an alloy it also counts how the atoms share the space.", "Our own script averages the atoms' charges, and gives any maximum of the density on a bond between two like atoms of a non-metal or metalloid to those atoms.", "Electrons between the atoms, as in an electride, count as an atom's unless the density has a maximum there.", "The values leave out spin–orbit coupling."], "values": {"mean_charges_e": {"Pd": -0.34, "Cu": 0.18, "Sb": 0.4}, "charges_of_unlike_sites_e": {"Pd1": -0.37, "Pd2": -0.31, "Cu1": 0.24, "Cu2": 0.15}, "mean_basin_volumes_Å3": {"Pd": 16.3, "Cu": 11.9, "Sb": 17.9}}, "structure": {"cell": {"a": 8.526, "b": 4.031, "c": 8.279, "beta": 105.85}, "sites": [["Pd", "4i", 0.015, 0, 0.3331], ["Pd", "4i", 0.3436, 0, 0.1025], ["Cu", "2a", 0, 0, 0], ["Cu", "4i", 0.347, 0, 0.4489], ["Sb", "4i", 0.3147, 0, 0.7642]], "relaxed_in": "r²SCAN", "starting_structure": "a calculated one from the Alexandria database"}, "ground_state": {"method": "r²SCAN", "program": "our DFT code", "energy_above_hull_meV_per_atom": 64, "magnetic_order": "none"}, "run_times": {"this_property": ["Our DFT code, r²SCAN single point with Bader charges (9 atoms, 675 k-points): 12 s on 16 vCPUs (AMD EPYC)."]}}